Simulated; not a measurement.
{"formula": "La2YCu9", "space_group": "R-3m", "property": "relaxed structure and formation energy", "method": {"name": "r²SCAN", "program": "dft", "known_error": "On alloys and other crystals with few anions or none in our tests, it missed measured formation enthalpies by 0.05 eV per atom and volumes by 1.5% on average. Its competing phases and elements may have used any of our builds. Put on one zero, their energies agreed within 0.13 meV per atom in nine of ten, but about one magnetic run in fifty ended in another state."}, "notes": ["A learned potential took the relaxation's first steps, and DFT finished it. No distortion of lower symmetry was looked for, except any that an order of spins or orbitals brings, so the crystal may be unstable against one.", "The hull is built from a list of measured and predicted phases of these elements, in the same method. Most of those were relaxed by a learned potential and then loosely by DFT, which in a few left the potential's cell as it was.", "In our tests the cohesive energies of 22 transition metals missed by 0.4 eV per atom on average, and a compound carries its elements' errors in proportion.", "The states at the Fermi level are averaged over about 0.1 eV.", "A label such as Cu1 counts that element's sites, in the structure's order.", "The formation energy is relative to double hcp La, hcp Y (ferromagnetic in r²SCAN, unlike the real metal; the moments lower that metal by about 40 meV per Y atom) and fcc Cu.", "Our list of phases has no other structure of this formula, so none was compared."], "structure": {"cell": {"a": 5.156, "c": 25.536}, "sites": [["La", "6c", 0, 0, 0.1423], ["Y", "3a", 0, 0, 0], ["Cu", "3b", 0, 0, 0.5], ["Cu", "6c", 0, 0, 0.3312], ["Cu", "18h", 0.1634, 0.8366, 0.4113]], "relaxed_in": "r²SCAN", "before_relaxation": {"source": "a calculated one from the Alexandria database", "space_group": "R-3m", "cell": {"a": 5.216, "c": 25.657}, "sites": [["La", "6c", 0, 0, 0.1423], ["Y", "3a", 0, 0, 0], ["Cu", "3b", 0, 0, 0.5], ["Cu", "6c", 0, 0, 0.3314], ["Cu", "18h", 0.1638, 0.8362, 0.4119]]}}, "values": {"formation_energy_eV_per_atom": -0.127, "energy_above_hull_meV_per_atom": 67, "cohesive_energy_eV_per_atom": 4.05, "band_gap_eV": 0.0, "states_at_fermi_level_per_eV_per_atom": 0.6, "unenhanced_sommerfeld_coefficient_mJ_per_K2_per_mol_of_atoms": 1.42, "density_g_per_cm3": 7.95, "volume_Å3_per_atom": 16.33, "magnetic_order": "none", "dimensions_of_bonding": 3, "is_polar": false, "nearest_neighbours_Å": {"Cu–Cu": 2.46, "Y–Cu": 2.98, "La–Cu": 3.04}, "neighbours": {"La": "12 Cu (3 at 3.04, 6 at 3.06 and 3 at 3.26 Å), 3 La at 3.23 Å and 1 Y at 3.63 Å", "Y": "18 Cu (6 at 2.98 and 12 at 3.26 Å) and 2 La at 3.63 Å", "Cu1": "6 Cu at 2.69 Å and 6 La at 3.04 Å [icosahedron]", "Cu2": "9 Cu (3 at 2.46, 3 at 2.51 and 3 at 2.98 Å) and 3 Y at 2.98 Å", "Cu3": "7 Cu at 2.46 to 2.69 Å, 3 La (2 at 3.06 and 1 at 3.26 Å) and 2 Y at 3.26 Å [icosahedron]"}, "lowest_mixture_of_other_formulas": [{"formula": "LaCu2", "space_group": "P6/mmm", "share_of_atoms": 0.5, "formation_energy_eV_per_atom": -0.195, "structure_is_from": "the Materials Project"}, {"formula": "YCu5", "space_group": "P6/mmm", "share_of_atoms": 0.5, "formation_energy_eV_per_atom": -0.194, "structure_is_from": "the Materials Project"}], "energy_above_that_mixture_meV_per_atom": 67}, "notes_on_the_results": {"notes": ["No lower state came from starting with parallel or opposed spins."]}, "run_times": {"relaxation_and_ground_state": ["The learned potential PET-MAD, first guess at the structure, which DFT may not use (12 atoms): 19 s on 4 vCPUs (AMD EPYC).", "r²SCAN single point, 8 runs (12 atoms): from 16 s (200 k-points, light settings) to 47 s (196 k-points, spin-polarised, light settings) on 4 vCPUs (Intel Xeon), summing to 4.0 min.", "r²SCAN single point, 4 runs (24 atoms, spin-polarised, light settings): from 19 s (98 k-points) to 44 s (100 k-points) on 16 vCPUs (Intel Xeon), summing to 2.1 min.", "r²SCAN relaxation (12 atoms, 242 k-points, 6 steps): 22 s on 16 vCPUs (Intel Xeon).", "r²SCAN single point with band energies (12 atoms, 256 k-points, bands at 150 k-points): 14 s on 16 vCPUs (Intel Xeon).", "Together these used 61 vCPU-minutes."]}}